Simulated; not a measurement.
{"property": "core-level binding energies and their shifts (XPS)", "surface": "bare RuAl(110)", "species": "SiMeCl3 (trichloro(methyl)silane), adsorbed whole. 2 of its Cl are each bonded to 1 Ru of the surface.", "structure_from": "r²SCAN+rVV10 in our DFT code relaxed it, after a search with a learned potential. It's the lowest structure found in which the adsorbate stays whole, but the search also met a lower product of a reaction. In that functional it lies at -0.94 eV from the clean slab and the free adsorbate.", "series": ["Core levels after adsorption of the methylchlorosilanes on bare RuAl(110), changing the number of Cl", "Core levels after adsorption of SiMeCl3 on bare silicides and aluminides, changing the compound"], "slab": "The slab was cut from the bulk crystal, with 4 atomic layers. The lowest 2 are held at the bulk's places. Here its cell has 32 Ru, 32 Al, Si, C, 3 H and 3 Cl in all, on 1.00 nm², which makes 1.00 of the added species per nm².", "definition": "A binding energy is the energy that takes one electron out of that atom's core shell, with the other electrons relaxed and the nuclei held, as in the main line of an X-ray photoelectron spectrum (XPS). It counts from the Fermi level. For a shift from a gas, the clean face's work function is added. A shift is this line less the other, so that a positive one is a higher binding energy. Its initial-state part is the change in the depth of the shell's Kohn–Sham level without a hole, and its final-state part is the rest, which is negative where the hole is better screened. Satellites, multiplets and vibrations are left out.", "method": "Plane-wave PAW DFT in VASP 6.6.1, in r²SCAN, RPBE and PBEsol, all on that one structure, with a cutoff of 450 eV, real-space projectors, Gaussian smearing of 0.15 eV, a Γ-centred 3×3 mesh, and the Coulomb kernel cut off across the vacuum. The PAW files are Ru, Al_GW, Si_GW, C, H and Cl_GW. Each energy is the difference of two self-consistent total energies, with and without the hole (ΔSCF). The hole is spherical and has no spin, and the rest of the core is frozen. The runs have no spin. The electron goes to the Fermi level. Our own classical correction, for a charge and its mirror image with the calculated dipole, takes out the repulsion of the hole's periodic images. Charges are Bader's, from critic2, and count the hole's own. They're only a rough guide to a shift, since a hole makes its atom's basin swell, and the border between two atoms of one element moves easily. So a species' gain of Bader electrons overstates what the hole draws from the slab, most of all where its atom is bonded to the surface. A bond here is a distance within about 0.4 Å of the sum of two covalent radii.", "scale": "The calculation gives only differences, so each functional is made to match one measured line of each element, which no shift depends on: Si 2p3/2 at 107.1 eV in SiH4 gas (our estimate from the 107.3 eV that Ozaki et al., 2016 give for Si 2p, which we take for the doublet's centre); Cl 2p3/2 at 207.39 eV in HCl gas (as given by Beach, 1985); C 1s at 290.84 eV in CH4 gas (as given by Wang and Chong, 2025); Ru 3d5/2 at 280 eV from the Fermi level in ruthenium (as given by the X-Ray Data Booklet); Al 2p3/2 at 72.7 eV from the Fermi level in aluminium (as given by Preobrajenski et al., 2021).", "known_errors": "Our lab check was on faces of metals, clean and with atoms or small molecules. r²SCAN missed 19 measured shifts of the substrate's own top atoms by 0.07 eV on average, or 20% of their mean size (RPBE by 0.06 eV and PBEsol by 0.06 eV), and by 0.1 at most, and had the right sign in 15 of the 15 of 0.2 eV or more. It missed 34 binding energies by 0.20 eV on average, or 0.05% (RPBE by 0.26 eV and PBEsol by 0.27 eV), and by 0.7 at most. In a change of those from one species or surface to another it missed by 0.29 eV, or 23% of the changes' mean size. That met our own marks. It had no case like this one, with such a species on this sort of substrate, so these values' errors may be larger. The scale of Ru and Al is set in a metallic crystal, and carries over to other materials less well. On such scales r²SCAN's binding energies of gases were off from measurements by -0.1 to +0.1 eV for Sn, -1.2 to -0.3 eV for Ti, -1.1 to -0.3 eV for Cr, +0.3 to +0.4 eV for Fe and +0.2 to +0.9 eV for Co (at most 0.3%), and no other element was tested. A distance between such a line and another element's has that error too, and shifts between like compounds should be surer. On the molecules by which we chose the PAW files, r²SCAN's shifts differed on average from those of all-electron PySCF, whose whole core relaxes, by 0.18 eV for Si (7%; 6 molecules; 0.11 eV in the final-state part alone), 0.09 eV for Cl (3%; 7 molecules; 0.03 eV in the final-state part alone), 0.05 eV for C (1%; 10 molecules; 0.03 eV in the final-state part alone), 0.34 eV for Ru (5%; 3 molecules; 0.07 eV in the final-state part alone) and 0.15 eV for Al (6%; 6 molecules; 0.09 eV in the final-state part alone). In tests on Al, Cu or Ru, a line moved by 0.02 eV on average and 0.07 at most with the holes twice as far apart, at the same coverage (6 holes, in PBEsol); by 0.01 eV on average and 0.02 at most with a finer k-mesh (6 holes, in PBEsol); by 0.04 eV on average and 0.14 at most with a cutoff of 600 eV and exact projectors (6 holes, in r²SCAN). At the top of a tall species the holes' distance moved one by 0.11 eV. No thicker slab of a metal was tested. No shift of a surface species from a free molecule was checked against measurements, and such a one also has the error of the face's vacuum level. The lines are for this coverage, and include the field of the species in the other cells. In three PBEsol tests outside metals, a quarter of the coverage moved a line by 0.14 to 0.37 eV, or 14 to 27% of the species' change to the vacuum level. A line also depends on its structure: bonds 0.02 Å shorter moved one molecule's Hf 4f by 0.22 eV.", "substrate": {"about": "Its own lines are of a hole in a supercell of 128 atoms of the bulk crystal, at the slab's calculated lattice. The scales' crystals have lattices of their own, so even a pure metal's line can differ a little from the one that sets its scale.", "binding_energy_eV": {"Ru 3d5/2": {"r²SCAN": 278.67, "RPBE": 278.71, "PBEsol": 278.68}, "Al 2p3/2": {"r²SCAN": 71.62, "RPBE": 71.71, "PBEsol": 71.67}}, "clean_face's_work_function_eV": {"r²SCAN": 4.75, "RPBE": 4.58, "PBEsol": 4.8}, "work_function_with_the_species_in_r²SCAN_eV": 4.03}, "lines": [{"line": "Si 2p3/2", "atom": "Si1", "which_is": "Si in SiMeCl3, bonded to C and 3 Cl", "atoms_like_it_with_itself": 1, "bond_lengths_ang": {"C": [1.83], "Cl": [2.04, 2.07, 2.07]}, "height_over_the_clean_face's_outermost_heavy_atom_ang": 3.7, "binding_energy_eV": {"r²SCAN": 102.98, "RPBE": 102.75, "PBEsol": 102.72}, "shifts": [{"from": "free SiMeCl3's Si bonded to C and 3 Cl", "eV": {"r²SCAN": -1.43, "RPBE": -1.59, "PBEsol": -1.49}, "initial-state_part_in_r²SCAN_eV": 0.98, "final-state_part_in_r²SCAN_eV": -2.41}], "in_r²SCAN": {"bader_charge_without_and_with_the_hole_e": [2.82, 1.87], "species'_gain_of_bader_electrons_with_the_hole": 0.73, "correction_for_the_hole's_images_already_included_eV": -0.03}}, {"line": "Cl 2p3/2", "atom": "Cl2", "which_is": "Cl in SiMeCl3, bonded to Si, and to Ru of the surface", "atoms_like_it_with_itself": 2, "bond_lengths_ang": {"Si": [2.07], "surface Ru": [2.61]}, "height_over_the_clean_face's_outermost_heavy_atom_ang": 2.7, "binding_energy_eV": {"r²SCAN": 200.53, "RPBE": 200.46, "PBEsol": 200.43}, "shifts": [{"from": "free SiMeCl3's Cl bonded to Si", "eV": {"r²SCAN": -1.0, "RPBE": -1.14, "PBEsol": -1.03}, "initial-state_part_in_r²SCAN_eV": 1.42, "final-state_part_in_r²SCAN_eV": -2.42}], "in_r²SCAN": {"bader_charge_without_and_with_the_hole_e": [-0.74, -0.15], "species'_gain_of_bader_electrons_with_the_hole": 0.46, "correction_for_the_hole's_images_already_included_eV": -0.05}}, {"line": "C 1s", "atom": "C3", "which_is": "C in SiMeCl3, bonded to 3 H and Si", "atoms_like_it_with_itself": 1, "bond_lengths_ang": {"H": [1.09, 1.09, 1.09], "Si": [1.83]}, "height_over_the_clean_face's_outermost_heavy_atom_ang": 3.7, "binding_energy_eV": {"r²SCAN": 285.03, "RPBE": 285.01, "PBEsol": 284.95}, "shifts": [{"from": "free SiMeCl3's C bonded to 3 H and Si", "eV": {"r²SCAN": -1.12, "RPBE": -1.25, "PBEsol": -1.18}, "initial-state_part_in_r²SCAN_eV": 0.77, "final-state_part_in_r²SCAN_eV": -1.89}], "in_r²SCAN": {"bader_charge_without_and_with_the_hole_e": [-0.86, -1.47], "species'_gain_of_bader_electrons_with_the_hole": 0.43, "correction_for_the_hole's_images_already_included_eV": -0.11}}, {"line": "Cl 2p3/2", "atom": "Cl4", "which_is": "Cl in SiMeCl3, bonded to Si", "atoms_like_it_with_itself": 1, "bond_lengths_ang": {"Si": [2.04]}, "height_over_the_clean_face's_outermost_heavy_atom_ang": 5.5, "doubt": "With a hole in every cell the work function is under 2 eV, so the species probably draws too many electrons. In one such test, putting the holes twice as far apart cut those by 30%, and the line by 0.11 eV. The hole draws much of an electron from the slab, although it lies over 4 Å above the surface. That state may be weak in a spectrum, whose main line would then lie higher.", "binding_energy_eV": {"r²SCAN": 200.81, "RPBE": 200.67, "PBEsol": 200.61}, "shifts": [{"from": "free SiMeCl3's Cl bonded to Si", "eV": {"r²SCAN": -0.73, "RPBE": -0.93, "PBEsol": -0.86}, "initial-state_part_in_r²SCAN_eV": 0.97, "final-state_part_in_r²SCAN_eV": -1.7}], "in_r²SCAN": {"bader_charge_without_and_with_the_hole_e": [-0.74, -0.11], "species'_gain_of_bader_electrons_with_the_hole": 0.64, "correction_for_the_hole's_images_already_included_eV": -0.2}}, {"line": "Ru 3d5/2", "atom": "Ru5", "which_is": "surface Ru bonded to 6 Al and 4 Ru, and to Cl of the species", "atoms_like_it_with_itself": 2, "bond_lengths_ang": {"Al": [2.58, 2.58, 2.59, 2.59, 2.61, 2.62], "Ru": [2.97, 3.03, 3.03, 3.04], "species Cl": [2.61]}, "height_over_the_clean_face's_outermost_heavy_atom_ang": 0.1, "binding_energy_eV": {"r²SCAN": 278.66, "RPBE": 278.69, "PBEsol": 278.69}, "shifts": [{"from": "the substrate's own line", "eV": {"r²SCAN": 0.0, "RPBE": -0.01, "PBEsol": 0.01}, "initial-state_part_in_r²SCAN_eV": 0.11, "final-state_part_in_r²SCAN_eV": -0.11}], "in_r²SCAN": {"bader_charge_without_and_with_the_hole_e": [-1.65, -1.48], "correction_for_the_hole's_images_already_included_eV": 0.0}}], "agreement_of_the_functionals": {"shifts_whose_sign_they_agree_on": 4, "shifts_whose_sign_they_disagree_on": 0, "other_shifts_within_0.1_eV_of_zero_in_one_or_more": 1, "their_mean_span": "0.13 eV, or 15% of the shifts' mean size"}, "clean_face's_top_atoms'_binding_energies_in_r²SCAN_eV": ["Ru bonded to 6 Al and 4 Ru, 0.0 Å deep: 278.53", "Ru bonded to 8 Al and 6 Ru, 2.1 Å deep: 278.81"], "structure": {"about": "In Å, with z along the outward normal. The atoms with lines are numbered, and the rest of the species and the slab's nearest atoms follow.", "cell_ang": [[11.907, 0.0, 0.0], [-5.954, 8.42, 0.0], [0.0, 0.0, 22.0]], "atoms": ["Si1 0.00 0.00 0.00", "Cl2 1.68 0.74 -0.96", "C3 -0.01 -1.83 0.05", "Cl4 0.00 0.79 1.87", "Ru5 1.52 0.67 -3.56", "H 0.87 -2.19 0.59", "H -0.01 -2.27 -0.95", "H -0.91 -2.17 0.57", "Cl -1.67 0.76 -0.96", "Al 3.00 -1.45 -3.67", "Al 2.99 2.79 -3.68", "Al 0.01 2.77 -3.68", "Al 0.00 -1.42 -3.71", "Al 2.97 0.67 -5.74", "Ru -1.51 0.67 -3.56", "Al 0.01 0.67 -5.70", "Ru 4.49 0.67 -3.67", "Ru 1.50 -1.42 -5.76", "Ru 1.50 2.77 -5.75", "Ru 4.47 4.89 -3.66", "Ru 1.49 -3.53 -3.67"]}, "run_times": ["the ground state of a slab in VASP, in PBEsol and then RPBE and then r²SCAN (72 atoms): 1,182 s on 16 vCPUs (AMD EPYC).", "a core hole of a slab in VASP, in PBEsol and then RPBE and then r²SCAN, 5 runs (72 atoms): 1,248 to 1,712 s each on 16 vCPUs (AMD EPYC, Intel Xeon)."]}